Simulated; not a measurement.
{"formula": "Cs2PtI6", "space_group": "Fm-3m", "property": "band gap", "method": {"name": "HSE06, without phonons or spin–orbit coupling, but for the values that name the coupling", "program": "dft", "known_error": "In our tests on nine compounds of Pd, Pt or Ir without moments, none an oxide, fluoride or chloride, HSE06 missed the measured gap by 0.3 eV on average, either way."}, "notes": ["The change that spin–orbit coupling makes to the gap is from HSE06 made self-consistent with it."], "caution": "The crystal's structure or ground state is in some doubt; see the notes after the results.", "values": {"band_gap_eV": 1.15, "gap_type": "indirect", "valence_top_at": "Γ", "conduction_bottom_at": "X", "least_direct_gap_eV": 1.18, "least_direct_gap_at": "X", "band_gap_with_spin_orbit_eV": 1.04, "least_direct_gap_with_spin_orbit_eV": 1.22}, "measured": ["The measured optical gap is 1.3 eV, at an unstated temperature, from a Tauc plot, on a powder, taken here to be of the form with space group Fm-3m (Raj et al., Dalton Transactions, 2025).", "A measured optical gap includes the effect of vibrations, which usually narrow it, by as much as 1 eV in the widest gaps. The exciton's binding lowers it too, and only some calculations include that. It can lie above a calculated one where the gap is indirect or forbidden, or where it is read from a Tauc plot, which depends on the kind of transition that is assumed.", "Measured: band gap 1.3 eV (powder, experimental gap)."], "structure": {"cell": {"a": 11.329}, "sites": [["Cs", "8c", 0.25, 0.25, 0.25], ["Pt", "4a", 0, 0, 0], ["I", "24e", 0.2378, 0, 0]], "relaxed_in": "r²SCAN+rVV10", "starting_structure": "a measured one from the Crystallography Open Database"}, "ground_state": {"method": "r²SCAN+rVV10", "program": "dft", "energy_above_hull_meV_per_atom": 0, "band_gap_eV": 0.56, "band_gap_with_spin_orbit_eV": 0.47, "magnetic_order": "none"}, "notes_on_the_results": {"notes": ["The coupling changes the ground state's gap, and its direct gaps on average, by so little that the bands are taken not to be inverted by it.", "The remaining notes are on the crystal's structure and ground state.", "Learned potentials relaxed some other structures of this formula and put them higher, and DFT didn't calculate them, so one may still be lower."]}, "run_times": {"this_property": ["HSE06 single point (9 atoms, 4×4×4 k-mesh): 22 s on 16 vCPUs (AMD EPYC).", "HSE06 single point with band energies (9 atoms, 3×3×3 k-mesh, bands at 3 k-points): 20 s on 16 vCPUs (AMD EPYC).", "HSE06+SOC single point with band energies (9 atoms, 3×3×3 k-mesh, bands at 1 k-point): 99 s on 32 vCPUs (AMD EPYC).", "Together these used 64 vCPU-minutes."]}}